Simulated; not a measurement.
{"formula": "Ag2MgGeO4", "space_group": "I-4", "property": "point defect", "of": {"defect": "Ge vacancy"}, "method": {"name": "r²SCAN supercell at one k-point, searched from several starting structures in PBEsol, corrected for its size, and set against HSE06's band edges", "program": "VASP 6.6.1, with our DFT code for the band edges and the permittivity, our DFT code for the search for higher spins, and pydefect 0.10.1 for the correction", "known_error": "This sort of defect wasn't checked systematically, but donors' levels deeper than 0.1 eV were 0.4 eV from measured ones on average, and anion vacancies' 0.6 eV; formation energies were 0.5 eV off for Schottky and Frenkel pairs, nearly all in halides, and a like calculation of neutral oxygen vacancies was 0.8 eV off."}, "notes": ["The remaining notes are on the crystal's structure and ground state.", "r²SCAN puts Cu's and Ag's filled d levels too high, so such a compound's gap is typically 0.8 to 1.5 eV too narrow, and can close."], "caution": "Some of these results are doubtful; see the notes after them.", "values": {"host_band_gap_eV": 1.98, "stable_charges": null, "transition_levels": [{"charges": "+2/+1", "above_valence_band_eV": null, "below_conduction_band_eV": null}, {"charges": "+1/0", "above_valence_band_eV": null, "below_conduction_band_eV": null}, {"charges": "0/-1", "above_valence_band_eV": null, "below_conduction_band_eV": null}], "formation_energy_with_fermi_level_at_valence_band_top_eV": {"+2": null, "+1": null, "0": null, "-1": null, "-2": 7.66, "-3": null}, "formation_energy_with_fermi_level_in_mid_gap_eV": null, "growth_for_these_energies": {"chemical_potentials_from_elements_at_0_K_eV": {"Ge": -4.87}, "in_equilibrium_with": ["the phases into which the crystal would decompose, in its place", "solid Ag₄GeO₄ (structure by analogy)", "solid Mg₂GeO₄ from the Materials Project", "solid Ag₅GeO₄ from the Materials Project", "solid MgGeO₃ from the Materials Project"]}, "unpaired_electrons": {"+2": null, "+1": 1, "0": 2, "-1": 3}}, "structure": {"cell": {"a": 5.054, "c": 8.599}, "sites": [["Ag", "2a", 0, 0, 0], ["Ag", "2c", 0, 0.5, 0.25], ["Mg", "2b", 0, 0, 0.5], ["Ge", "2d", 0, 0.5, 0.75], ["O", "8g", 0.1624, 0.2665, 0.6324]], "relaxed_in": "r²SCAN", "starting_structure": "a calculated one from the Alexandria database"}, "ground_state": {"method": "r²SCAN", "program": "our DFT code", "energy_above_hull_meV_per_atom": 42, "magnetic_order": "none"}, "notes_on_the_results": {"notes": ["Charges from +2 to −4 were calculated, in a supercell of 64 atoms whose images lie 10.1 Å apart. There, at one mean-value k-point, away from Γ, VASP relaxed a range of defect structures with PBEsol, and then, with r²SCAN, the best at each charge that the defect held. A relaxation stops, often at its first step in the second functional, once it is predicted to gain under 4 meV more in the first or 8 meV in the second, and that gain is counted. One that runs out of steps may have up to 50 meV left. The size correction (after Kumagai and Oba) uses a static permittivity of 8.4 to 12.4 by axis.", "Aligned by the mean electrostatic potential, HSE06's valence-band top lies 0.87 eV below r²SCAN's, and its conduction-band bottom 0.34 eV above r²SCAN's, whose gap is 0.78 eV with the supercell's settings. Unless it is said below, a deep level stays put while those edges move, so its depth changes by that edge's shift.", "At a charge of −1, with three unpaired electrons and 82% of the atoms' spin on four O and four Ag, one Ag atom nearby moves 1.0 Å towards the site, and then has 3 O at 2.10 to 2.29 Å, while 3 other Ag atoms move 1.0 Å towards the site. At a charge of 0, with two unpaired electrons and 73% of the atoms' spin on two O and four Ag, one Ag atom nearby moves 1.1 Å towards the site, and then has 3 O at 2.08 to 2.29 Å, while 3 other Ag atoms move 1.0 Å towards the site. At a charge of +1, with one unpaired electron and 72% of the atoms' spin on three O and two Ag, one Ag atom nearby moves 1.1 Å towards the site, and then has 2 O at 2.02 to 2.12 Å, while 2 other Ag atoms move 0.7 to 1.0 Å towards the site, and two O have formed a bond of 1.35 Å. At a charge of +2, with two unpaired electrons and 64% of the atoms' spin on four O and two Ag, one O atom nearby moves 1.6 Å, into the empty site, and then has 2 O at 1.39 to 1.44 Å.", "By these energies the crystal can't form from O₂ at 1000 K and 1 bar (−1.10 eV for O), so, of the growths that its competing phases allow, the one that needs the least of that gas is taken, whether or not it is the best. These energies put the crystal 42 meV per atom above its competing phases of other formulas, so it is taken as level with them, which narrows the chemical potentials' range or fixes them.", "Where a closed shell's last filled and first empty orbitals lay close in energy and were at least partly localised, our DFT code relaxed it in r²SCAN both without spin and as a triplet. For the charge of +2, where they lay 0.19 eV apart, the triplet was then relaxed in VASP too, and there it lies 0.09 eV lower than the closed shell, and so takes its place. So the spin at +2 is unsure in r²SCAN. No state with opposed spins and no net moment was sought.", "The following capture's numbers are only for information, and aren't settled, since the energy of one of its two charges isn't. At a charge of +1 the defect can capture an electron from the conduction-band bottom, which frees 1.07 eV. The atoms then move, and give 0.45 eV to phonons, so the emission peaks at 0.61 eV. Of that relaxation, 0.23 eV is the correction for the cell's size, mostly for the ions' polarisation beyond it. The motion and its forces are only those within the cell. By the forces that set off that motion, the phonons' mean energy is 29 meV, and so the Huang–Rhys factor is 15. That makes the band 0.27 eV wide at half its height in the cold, and 0.38 eV at 300 K. The two states' parabolas cross 0.21 eV up, which is the classical barrier to capture without light. The atoms can also come to rest in another structure, as the check of that charge shows, and the energy that they give to phonons includes the further fall from there. Any error in HSE06's gap passes into these energies. One pair of parabolas doesn't describe a move with two such ends, so the phonons' energy, the Huang–Rhys factor, the width and the barrier can't be trusted. In our tests in GaN, this method's emission peaks were 0.15 to 0.9 eV too low.", "At a charge of −2 or above, the vacancy's holes can bond the anions around it in many ways. So further starting structures brought those anions together, or moved one towards the empty site. The most promising new structures, if any, were also relaxed in r²SCAN, and count where it finds them clearly lower. A still lower one isn't ruled out. Its structures include those of a second search, for the crystal's doping limits, which chooses its own starting structures and charges. As a check on the capture, its final charge was relaxed in r²SCAN from the initial charge's structure. It ended in another structure, 0.14 eV above the state that is counted.", "This method gives each carrier all of its band edge's move from r²SCAN to HSE06, or none of it, though a carrier may really take a part. Carriers that several atoms near the defect share are given none, which may leave the calculated state too low at a charge of +2, +1, 0 and −1. So the energy at a charge of +2, +1, 0 or −1 turns on that, and isn't settled. That leaves the list of stable charges, the formation energy in mid-gap and the levels (+2/+1), (+1/0) and (0/−1) unsettled.", "With the Fermi level at the conduction-band bottom, Mg on Ge's site and a distant vacancy of Mg together seem to cost less, so there this vacancy may turn into such a pair.", "These numbers aren't settled, and are only for information. The charges that came out stable are +2, +1, 0 and −1. With the Fermi level at the valence-band top, the formation energy came out at 3.06 eV at a charge of +2, 3.42 eV at +1, 4.33 eV at 0 and 5.55 eV at −1. Counted from the valence-band top, the runs put the level (+2/+1) at 0.36 eV, the level (+1/0) at 0.91 eV and the level (0/−1) at 1.22 eV. In mid-gap the formation energy came out at 4.33 eV.", "The size correction reaches 2.5 eV, so the energy at a charge of −3 is less sure. By this method, the last hole at a charge of +2 is bound hardly more deeply, if at all, than one that traps itself in the perfect crystal, which gains 0.56 eV with its self-interaction avoided. So it may belong or pass to the host, and that charge may not be stable. Each charge's spin was chosen at a k-point that splits degenerate levels, and in PBEsol unless another came close there or a triplet was run as above, so a higher one may be the true one. Only the nearest neighbours are listed, so longer bonds may be left out.", "Separate calculations, on this crystal or similar ones, suggest that, at a charge of −3 or −4, the vacancy may have a lower structure than this search found, in which an atom of another element has left its own site for the empty one. So the values that this is estimated to change most aren't given, and others may be off by some tenths of an eV. The other values and notes are for the structures that were found, which may persist behind a barrier that wasn't calculated.", "At one or more charges, the potentials at the distant atoms, on which the correction for the supercell's size is aligned, disagree among themselves. So that correction is unusually uncertain there, and the values that it's likeliest to spoil aren't given."]}, "run_times": {"this_property": ["Our DFT code, r²SCAN single point (8 atoms, 75 k-points): 3 s on 4 vCPUs (AMD EPYC 9R05).", "Our DFT code, HSE06 single point with band energies (8 atoms, 128 k-points, bands at 1 k-point): 35 s on 16 vCPUs (Intel Xeon).", "Our DFT code, r²SCAN single point with band energies (8 atoms, 6×6×6 k-mesh, bands at 4 k-points): 6 s on 4 vCPUs (Intel Xeon 6975P-C).", "Our DFT code, r²SCAN DFPT Γ-point phonons, permittivity and Born charges with their ground state (8 atoms, 6×6×6 k-mesh, further k-points of its own for the field's response): 1.9 min on 4 vCPUs (AMD EPYC 9R45).", "pydefect, finite-size charge corrections, 41 runs: 2 to 4 s each on 4 vCPUs, summing to 1.8 min.", "Our DFT code, r²SCAN relaxation of a supercell's atoms, to compare its spins, 2 runs (63 atoms, 1 k-point): 97 s (5 steps) and 4.1 min (spin-polarised, 7 steps) on 4 vCPUs (Intel Xeon).", "A calculation may also rest on runs that weren't added for it.", "Its runs, timed or not, include those on the perfect crystal, and any on an element, but not those behind its hull of competing phases."]}}